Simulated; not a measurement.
{"formula": "YMnCoC2", "space_group": "I-4m2", "property": "altermagnetism and spin splitting", "method": {"name": "r²SCAN", "program": "dft", "known_error": "Its classing of a given order agreed with a second analysis for all 137 antiferromagnets in our tests, so it is as sure as the calculated order and structure."}, "notes": ["The remaining notes are on the crystal's structure and ground state.", "r²SCAN puts the magnetic metals Cr, Fe and Co too low in energy beside many of their compounds, so one that has been made can seem unstable, most of all where that element is among its competing phases.", "r²SCAN can give a metal moments that are too large, or that the real one lacks, and can choose the wrong order."], "values": {"is_altermagnet": false, "largest_spin_moment_within_a_sphere_μB": 1.08}, "structure": {"cell": {"a": 3.431, "c": 9.714}, "sites": [["Y", "2a", 0, 0, 0], ["Mn", "2c", 0, 0.5, 0.25], ["Co", "2d", 0, 0.5, 0.75], ["C", "4e", 0, 0, 0.3426]], "relaxed_in": "r²SCAN", "starting_structure": "a guess, made by putting other elements into a known structure and scaling its cell"}, "ground_state": {"method": "r²SCAN", "program": "dft", "energy_above_hull_meV_per_atom": 202, "magnetic_order": "antiferromagnetic"}, "notes_on_the_results": {"notes": ["In the calculated order, spins are parallel out to 4.85 Å, and opposed in all of the Mn–Mn pairs at 5.43 Å and in none at 6.86 Å. The real crystal's pattern can be another.", "It isn't an altermagnet, since a translation takes one spin's atoms to the other's, which makes the two spins' bands the same at every k-point. None of the orders that were searched is one."]}}